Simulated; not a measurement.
{"formula": "IrPtGe4", "space_group": "I4_1/amd", "property": "Mössbauer parameters", "of": {"nucleus": "193Ir"}, "method": {"name": "r²SCAN", "program": "dft", "known_error": "These runs use's own PAW data, which differ from the ground state's."}, "notes": ["Spin–orbit coupling is left out, which can move the gradients at and beside Ir and Pt. In our tests it moved some heavy elements' by next to nothing, and Bi's in Bi₂Se₃ by over half.", "The line was fitted to shifts from −2.26 to +0.26 mm/s, so one outside that range may be further off."], "values": {"sites": {"Ir": {"isomer_shift_mm_per_s": 0.3, "quadrupole_splitting_mm_per_s": -0.13, "Vzz_1e21_V_per_m2": -0.81, "asymmetry": 0, "Vzz_axis": "along c"}}}, "structure": {"origin_choice": 2, "cell": {"a": 5.966, "c": 11.866}, "sites": [["Ir", "4a", 0, 0.75, 0.125], ["Pt", "4b", 0, 0.25, 0.375], ["Ge", "16f", 0.2445, 0, 0]], "relaxed_in": "r²SCAN", "starting_structure": "a calculated one from the Alexandria database"}, "ground_state": {"method": "r²SCAN", "program": "dft", "energy_above_hull_meV_per_atom": 29, "magnetic_order": "none"}, "notes_on_the_results": {"notes": ["The parameters are for atoms at rest. Velocities are for the γ ray of 73 keV. The splitting has the sign of eQVzz, for the ground level's tabulated quadrupole moment Q of +751 mb (Stone, IAEA, INDC(NDS)-0833, 2021).", "At Ir, a coarser mesh of k-points changes the quadrupole splitting by 0.03 mm/s.", "By Löwdin's projections in the DFT code, Ir's d orbitals hold 8.10 electrons, and dxy + dx²−y² − (dxz + dyz)/2 − dz² is 0.00, with z along the axis of Vzz. These counts move charge from anions to cations, so they compare only between sites with like neighbours, and to about 0.03 electron. A positive imbalance makes Vzz more positive, but uneven p orbitals, which aren't counted, often outweigh it.", "The isomer shift is against Ir metal, from the density at the nucleus by a straight line that is fitted to the measured shifts of 7 sites. So few sites make the known error itself unsure, and five of them are complex ions, which we calculated in salts of our own choice."]}, "run_times": {"this_property": ["r²SCAN single point with electric field gradients (12 atoms, 972 k-points): 68 s on 4 vCPUs (Intel Xeon).", "r²SCAN single point with electric field gradients on a coarser k-mesh as a check (12 atoms, 432 k-points): 44 s on 4 vCPUs (Intel Xeon).", "r²SCAN single point (12 atoms, 432 k-points): 20 s on 4 vCPUs (AMD EPYC).", "Together these used 8.8 vCPU-minutes."]}}